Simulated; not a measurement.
{"formula": "TiCoPtGa", "space_group": "F-43m", "property": "magnetic ground state among collinear orders", "method": {"name": "r²SCAN", "program": "dft", "known_error": "On metals of V to Ni other than oxides and halides in our tests, it told rightly whether a magnet has a net moment or is an antiferromagnet in 82 of 96, made strong magnets' net moments 14% too large on average, and gave moments to 13 of 22 that have no magnetic order. Its competing phases and elements may have used any of our builds. Put on one zero, their energies agreed within 0.13 meV per atom in nine of ten, but about one magnetic run in fifty ended in another state."}, "notes": ["The moments are spins alone, and a site's is that within a sphere whose radius is about 0.4 of its atom's shortest bond.", "The values with spin–orbit coupling rest on a further run, with no atom moved and the spins started along c. All the others leave it out.", "The polarisation is averaged over about 0.1 eV.", "In our tests r²SCAN made most magnetic metals' net moments too large, a few by over half. A weak moment can be several times too large, and even a large one may not be real."], "caution": "Some of these results are doubtful; see the notes after them.", "structure": {"cell": {"a": 6.072}, "sites": [["Ti", "4a", 0, 0, 0], ["Co", "4c", 0.25, 0.25, 0.25], ["Pt", "4d", 0.75, 0.75, 0.75], ["Ga", "4b", 0.5, 0.5, 0.5]], "relaxed_in": "r²SCAN", "starting_structure": "a calculated one from the Alexandria database"}, "values": {"magnetic_order": "ferromagnetic", "kind_of_order_is_decided_in_this_method": true, "net_moment_μB_per_formula_unit": 2.0, "magnetisation_T": 0.42, "site_moments_μB": {"Ti": 0.12, "Co": 1.71, "Pt": 0.19}, "spin_polarisation_at_fermi_level_percent": 92, "whole_band_gap_of_the_insulating_spin_eV": 0.5, "with_spin_orbit": {"sizes_of_spin_moments_μB": {"Co": 1.71, "Pt": 0.18}, "net_spin_moment_μB_per_formula_unit": 1.99}, "without_it_on_the_same_k_points": {"sizes_of_spin_moments_μB": {"Co": 1.71, "Pt": 0.19}, "net_spin_moment_μB_per_formula_unit": 2.0}, "list_of_orders": [{"order": "parallel spins", "energy_meV_per_magnetic_atom": 0}, {"order": "spins opposed in half of the Co–Co pairs at 4.30 Å", "energy_meV_per_magnetic_atom": 6.7}, {"order": "spins opposed in 2/3 of the Co–Co pairs at 4.30 Å", "energy_meV_per_magnetic_atom": 16.0}]}, "ground_state": {"method": "r²SCAN", "program": "dft", "energy_above_hull_meV_per_atom": 0}, "notes_on_the_results": {"notes": ["By their coarse meshes of k-points, the list's energies can be several meV off.", "The crystal's relaxation moved far from the starting structure.", "The crystal's relaxation began in space group I-4m2 with 4 atoms in the primitive cell, and ended within 0.03 Å of the higher symmetry of space group F-43m.", "This is the lowest state found from 12 collinear starts. The list's distances and energies, per Co, are from rougher runs with fewer k-points, on one structure close to the final one. With the two compared states relaxed and with the full k-points, the best other state lies 5.3 meV per Co higher.", "It is a half-metal, with its gap in the minority spin. The polarisation's average reaches an edge of that gap, so the polarisation isn't a half-metal's 100% in the other spin, and the crystal may only be near one."]}}